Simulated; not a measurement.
{"material": "CrB₂ on Si(111)", "family": "metallic compounds on silicon and germanium", "design": {"semiconductor": "Si", "face": "(111)", "contact": "CrB2"}, "method": "Our DFT code. The contact is strained by up to 7% to fit the semiconductor's face, in up to eight orientations. For each, the learned potential PET-MAD searches where the two crystals end and how their outer atoms lie. Cells are ranked by its interface energy plus its energy for straining 1 nm of the contact. The lowest four, of those within 0.4 J/m² of the lowest, are relaxed in r²SCAN with PAW at 480 eV. Each alternates semiconductor and contact, with no vacuum and two interfaces, which are searched separately. Unless the face is polar, its barrier is the mean of the two. The electrostatic potential in the semiconductor's middle places the bulk's HSE06 band edges against r²SCAN's Fermi level, and the result is the mean over the cells. A cell's k-mesh is shifted to leave out the zone's centre and its other high-symmetry points, so that r²SCAN's narrow gap holds the Fermi level back less. VASP supplied the edges' small steps from the k-mesh to the true extrema, and the valence edge's rise by spin–orbit coupling.", "check_against_measurements": {"summary": "This method failed its comparison with measurements on such contacts. Against published barriers of 12 compound contacts on Si and Ge, half of them sputtered nitrides and most with one reading, it was 0.30 eV off (root mean square). The difference between two contacts was 0.36 eV off, which is worse than the 0.26 eV of predicting none, and had the right sign in only 7 of 18 pairs that differ by 0.2 eV or more. Three of the nitrides, including the worst miss, had an amorphous layer at the interface, which the calculation lacks, but it fails without them too. SiGe and interface energies are unchecked. So these values are this method's, and aren't known to be a real contact's.", "properties": {}}, "no_result": "2 of its 2 cells gave no result, as their electrons didn't reach self-consistency, their distances or energies were impossible, or their runs were lost.", "run_times": ["structure search with the learned potential PET-MAD, 2 runs (153 to 259 atoms): 658 to 1,682 s each on 16 vCPUs (AMD EPYC, Intel Xeon).", "r²SCAN relaxation in our DFT code, with no result: 8,434 s on 16 vCPUs (AMD EPYC).", "r²SCAN relaxation in our DFT code (153 atoms): 18,034 s on 16 vCPUs (AMD EPYC).", "a step, with no result: 10,318 s on 16 vCPUs (Intel Xeon)."]}